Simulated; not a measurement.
{"formula": "Ba2Zn3AlSn4", "space_group": "P-4m2", "property": "Mössbauer parameters", "of": {"nucleus": "119Sn"}, "method": {"name": "r²SCAN", "program": "dft", "known_error": "In our tests its isomer shifts missed 27 measured ones by 0.12 mm/s on average, and its splittings were typically a quarter off, and too large for tin(II)."}, "notes": ["The parameters are for atoms at rest. Velocities are for the γ ray of 23.87 keV. The splitting has the sign of eQVzz, for the excited level's tabulated quadrupole moment Q of −132 mb (Stone, IAEA, INDC(NDS)-0833, 2021). A site's number counts its element's sites in the structure's order.", "The isomer shift is against CaSnO₃ or SnO₂, from the density at the nucleus by a straight line that is fitted to the measured shifts of 27 sites. How well it ranks similar crystals hasn't been tested.", "Spin–orbit coupling is left out, which can move the gradients at and beside Sn. In our tests it moved some heavy elements' by next to nothing, and Bi's in Bi₂Se₃ by over half.", "Where the asymmetry is near 1, the signs and Vzz's axis say little."], "values": {"sites": {"Sn1": {"isomer_shift_mm_per_s": 2.28, "quadrupole_splitting_mm_per_s": 1.62, "Vzz_1e21_V_per_m2": -19.6, "asymmetry": 0, "Vzz_axis": "along c"}, "Sn2": {"isomer_shift_mm_per_s": 2.28, "quadrupole_splitting_mm_per_s": 1.65, "Vzz_1e21_V_per_m2": -19.9, "asymmetry": 0, "Vzz_axis": "along c"}, "Sn3": {"isomer_shift_mm_per_s": 1.78, "quadrupole_splitting_mm_per_s": 0.21, "Vzz_1e21_V_per_m2": 2.24, "asymmetry": 0.99}}, "mean_isomer_shift_mm_per_s": 2.03}, "structure": {"cell": {"a": 4.812, "c": 11.227}, "sites": [["Ba", "2g", 0, 0.5, 0.248], ["Zn", "1a", 0, 0, 0], ["Zn", "2g", 0, 0.5, 0.6305], ["Al", "1b", 0.5, 0.5, 0], ["Sn", "1c", 0.5, 0.5, 0.5], ["Sn", "1d", 0, 0, 0.5], ["Sn", "2g", 0, 0.5, 0.8704]], "relaxed_in": "r²SCAN", "starting_structure": "a calculated one from the Alexandria database"}, "ground_state": {"method": "r²SCAN", "program": "dft", "energy_above_hull_meV_per_atom": 8, "magnetic_order": "none"}, "notes_on_the_results": {"notes": ["At Sn3 the asymmetry is so near 1 that the quadrupole splitting and Vzz have no sign.", "By Löwdin's projections, Sn1's valence shell holds 1.60 s and 3.11 p electrons, of which the p orbital along the axis of Vzz holds 1.23 electrons, and the two across it 0.94 each on average; Sn2's valence shell holds 1.60 s and 3.11 p electrons, of which the p orbital along the axis of Vzz holds 1.23 electrons, and the two across it 0.94 each on average; Sn3's valence shell holds 1.38 s and 3.36 p electrons, of which the p orbital along the axis of Vzz holds 1.23 electrons, and the two across it 1.07 each on average. These counts move charge from anions to cations, so they compare only between sites with like neighbours, and to about 0.03 electron. In our tests such counts followed large changes of a gradient, but not always those of about 10%. In a few test crystals an s electron was worth about +3.6 mm/s of shift, and a p electron −0.4."]}, "run_times": {"this_property": ["r²SCAN single point with electric field gradients, 2 runs (10 atoms): 18 s (726 k-points) and 22 s (1,440 k-points) on 16 vCPUs (AMD EPYC).", "r²SCAN single point (10 atoms, 384 k-points): 41 s on 4 vCPUs (AMD EPYC).", "Together these used 13 vCPU-minutes."]}}